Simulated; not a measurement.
{"material": "amorphous B₂O₃ on InGaP₂", "family": "amorphous insulators on silicon, germanium and other cubic channels", "design": {"channel": "InGaP2", "host": "B", "guest": null, "share": 0.2, "nitrogen": 0}, "what": "one periodic stack of amorphous B₂O₃ and InGaP₂(001), with two interfaces", "formula": "Ga24In24B66O111P40", "method": "A stack is periodic, with two abrupt interfaces on InGaP₂(001), and has no native oxide, interlayer, hydrogen or fixed charge. Both of the channel's faces end in Ga and In. The insulator has just enough extra anions to take the electrons of the faces' cut bonds. The channel is an unstrained, ordered cell of eight atoms, and not a random alloy. The insulator was melted and quenched between the faces by the learned potential PET-MAD, with every mass set to 25 u, under restraints that keep the channel whole, its back bonds free of anions, the anions apart and the film unpolarised. Then r²SCAN relaxed it for up to about eight steps at one k-point, with the channel's inner planes held, and lined up the two sides by the potentials at their atoms. The insulator's edges are medians over 6 cells of the glass alone, which PET-MAD quenched and r²SCAN relaxed. They are from PBE0 with 1/ε∞ of exact exchange, in one snapshot of PET-MAD's zero-point and 300 K vibrations. The channel's edges are HSE06's at r²SCAN's lattice, with the valence edge raised as spin–orbit coupling raises r²SCAN's. The code is our DFT code, but for the channel's lattice and spin–orbit shift and the glass's ε∞, which are VASP's.", "check_against_measurements": {"summary": "This method failed its check, against internal photoemission from one group on 12 channels and photoemission from seven groups on silicon. Between channels, a change in the insulator's conduction edge over the channel's valence edge was 0.68 eV off (root mean square), where 0.5 was allowed and predicting no change gives 0.70. A change of insulator was 0.69 eV off for electrons, against 0.64, and 0.87 for holes, against 0.92. Without silica, both were about twice as far off as predicting no change. Against internal photoemission, the conduction edges of insulators other than silica lay 0.5 eV too low on silicon, on average, and 0.5 eV too high on germanium. Barriers for holes were 0.7 eV too high on average, and Al₂O₃'s and HfO₂'s on silicon 0.9 to 2.3 eV too high. Nine of the alloy channels weren't compared, SiGe among them. The channel's gap, which the barrier for electrons subtracts, is unchecked, as are the density, the permittivity and the bonds.", "properties": {}}, "caveats": ["The potential feels no long-range field, and it sets where the ions near the interface end up, and so the interface's dipole. Melting eight pairs again in r²SCAN moved their mean barriers by up to 0.7 eV, and the standard errors leave that out.", "A stack has a gap if r²SCAN gives it over 0.3 eV at its one k-point. The others are averaged in, and the mean is unsound if they are the majority.", "By our own rule, a cell is partly crystallised if its cations' strongest Bragg peak is over half a perfect crystal's. Glassy ones have 0.15 to 0.4 of it, and some lie between.", "The hybrid's gaps of these glasses can miss those of real films by about 2 eV either way. Silica's is 9.9 eV against a measured 8.9 (Afanas'ev and Stesmans, 2000)."], "this_stack": {"electron_barrier_ev": 4.808, "hole_barrier_ev": 3.834, "r2scan_gap_at_one_k_point_ev": 2.093}, "mean_of_all_stacks": {"electron_barrier_ev": 4.426, "hole_barrier_ev": 4.216, "percent_with_a_gap": 100.0}, "partly_crystallised": false, "strongest_bragg_peak_of_the_cations": 0.174, "mean_atom_of_the_channel_faces": {"bonds_to_insulator_anions": 2.25, "bonds_to_insulator_cations": 0.062, "bonds_along_the_face": 0.0, "share_with_under_four_bonds": 0.062}, "largest_force_left_ev_angstrom": 0.13, "quench_ps": 14.1, "structure_from_learned_potential": {"lattice_angstrom": [[11.355, 0.0, 0.0], [0.0, 11.355, 0.0], [0.0, 0.0, 33.924]], "sites_fractional": [["Ga", 0.0195, 0.0098, 0.4198], ["In", 0.2816, 0.2444, 0.4205], ["Ga", 0.0099, 0.499, 0.4048], ["In", 0.2611, 0.7498, 0.4209], ["Ga", 0.4665, 0.9713, 0.4228], ["In", 0.7803, 0.2696, 0.4216], ["Ga", 0.5219, 0.4755, 0.4206], ["In", 0.7571, 0.7608, 0.4162], ["P", 0.1315, 0.3599, 0.375], ["P", 0.3962, 0.118, 0.3755], ["P", 0.1165, 0.8661, 0.3787], ["P", 0.399, 0.6155, 0.3825], ["P", 0.6267, 0.3625, 0.3751], ["P", 0.897, 0.1291, 0.3777], ["P", 0.6081, 0.8762, 0.3788], ["P", 0.886, 0.63, 0.3736], ["Ga", 0.0043, 0.2487, 0.3337], ["In", 0.249, 0.9986, 0.3361], ["Ga", 0.0017, 0.7533, 0.3337], ["In", 0.2575, 0.5024, 0.3361], ["Ga", 0.5036, 0.2479, 0.334], ["In", 0.7504, 0.0038, 0.3372], ["Ga", 0.501, 0.7489, 0.3363], ["In", 0.7489, 0.4997, 0.334], ["P", 0.1144, 0.125, 0.2929], ["P", 0.3856, 0.375, 0.2929], ["P", 0.1144, 0.625, 0.2929], ["P", 0.3856, 0.875, 0.2929], ["P", 0.6144, 0.125, 0.2929], ["P", 0.8856, 0.375, 0.2929], ["P", 0.6144, 0.625, 0.2929], ["P", 0.8856, 0.875, 0.2929], ["Ga", 0.0, 0.0, 0.251], ["In", 0.25, 0.25, 0.251], ["Ga", 0.0, 0.5, 0.251], ["In", 0.25, 0.75, 0.251], ["Ga", 0.5, 0.0, 0.251], ["In", 0.75, 0.25, 0.251], ["Ga", 0.5, 0.5, 0.251], ["In", 0.75, 0.75, 0.251], ["P", 0.1144, 0.375, 0.2092], ["P", 0.3856, 0.125, 0.2092], ["P", 0.1144, 0.875, 0.2092], ["P", 0.3856, 0.625, 0.2092], ["P", 0.6144, 0.375, 0.2092], ["P", 0.8856, 0.125, 0.2092], ["P", 0.6144, 0.875, 0.2092], ["P", 0.8856, 0.625, 0.2092], ["Ga", 0.0, 0.25, 0.1674], ["In", 0.25, 0.0, 0.1674], ["Ga", 0.0, 0.75, 0.1674], ["In", 0.25, 0.5, 0.1674], ["Ga", 0.5, 0.25, 0.1674], ["In", 0.75, 0.0, 0.1674], ["Ga", 0.5, 0.75, 0.1674], ["In", 0.75, 0.5, 0.1674], ["P", 0.1144, 0.125, 0.1255], ["P", 0.3856, 0.375, 0.1255], ["P", 0.1144, 0.625, 0.1255], ["P", 0.3856, 0.875, 0.1255], ["P", 0.6144, 0.125, 0.1255], ["P", 0.8856, 0.375, 0.1255], ["P", 0.6144, 0.625, 0.1255], ["P", 0.8856, 0.875, 0.1255], ["Ga", 0.9995, 0.9987, 0.0848], ["In", 0.2521, 0.2475, 0.084], ["Ga", 0.9956, 0.5026, 0.0864], ["In", 0.2475, 0.752, 0.0832], ["Ga", 0.5107, 0.9905, 0.0834], ["In", 0.7511, 0.2504, 0.0808], ["Ga", 0.4998, 0.4999, 0.0858], ["In", 0.7444, 0.7574, 0.0838], ["P", 0.1129, 0.3838, 0.0446], ["P", 0.3855, 0.1092, 0.045], ["P", 0.1067, 0.8754, 0.0415], ["P", 0.3893, 0.6231, 0.0438], ["P", 0.6106, 0.3869, 0.0413], ["P", 0.8923, 0.1165, 0.0394], ["P", 0.6322, 0.8871, 0.037], ["P", 0.8753, 0.618, 0.0472], ["Ga", 0.0327, 0.2334, 0.0069], ["In", 0.2491, 0.9903, 0.0002], ["Ga", 0.9869, 0.7379, 0.0066], ["In", 0.2572, 0.4961, 0.0037], ["Ga", 0.4883, 0.2536, 0.0098], ["In", 0.8132, 0.9921, 0.9818], ["Ga", 0.5085, 0.7504, 0.0055], ["In", 0.7381, 0.5184, 0.9971], ["B", 0.4137, 0.4775, 0.7238], ["O", 0.3846, 0.7991, 0.9123], ["O", 0.2094, 0.2054, 0.7046], ["O", 0.7694, 0.7318, 0.7125], ["B", 0.0497, 0.5555, 0.8781], ["O", 0.6672, 0.1029, 0.731], ["O", 0.0734, 0.3801, 0.4799], ["O", 0.6712, 0.1953, 0.4608], ["O", 0.1826, 0.1801, 0.9849], ["O", 0.015, 0.2765, 0.7658], ["O", 0.1426, 0.4407, 0.7785], ["O", 0.2592, 0.0161, 0.7237], ["B", 0.5582, 0.1163, 0.6314], ["O", 0.3113, 0.8775, 0.6435], ["O", 0.148, 0.376, 0.6037], ["O", 0.2845, 0.318, 0.6529], ["O", 0.4592, 0.4525, 0.5101], ["B", 0.7384, 0.3508, 0.5843], ["B", 0.0295, 0.9094, 0.6032], ["O", 0.3236, 0.1325, 0.4742], ["O", 0.8504, 0.7021, 0.5479], ["B", 0.985, 0.1739, 0.7502], ["B", 0.0674, 0.7131, 0.5114], ["B", 0.8743, 0.624, 0.5179], ["O", 0.6121, 0.3281, 0.6854], ["O", 0.104, 0.6533, 0.9797], ["O", 0.4115, 0.3732, 0.4474], ["B", 0.2399, 0.5986, 0.6055], ["B", 0.2407, 0.8154, 0.6177], ["O", 0.8434, 0.5448, 0.7018], ["B", 0.5738, 0.3356, 0.6477], ["O", 0.3869, 0.833, 0.9821], ["B", 0.5038, 0.8445, 0.7593], ["B", 0.1755, 0.1035, 0.7237], ["B", 0.1337, 0.4842, 0.4729], ["O", 0.514, 0.0981, 0.9092], ["B", 0.9454, 0.452, 0.826], ["O", 0.3624, 0.6319, 0.5268], ["O", 0.9301, 0.3425, 0.8439], ["B", 0.539, 0.5569, 0.8735], ["O", 0.2912, 0.5109, 0.6272], ["O", 0.4604, 0.8073, 0.7951], ["B", 0.8374, 0.9741, 0.4586], ["O", 0.5881, 0.0683, 0.6666], ["B", 0.9582, 0.1495, 0.9275], ["B", 0.4382, 0.5392, 0.5361], ["B", 0.3776, 0.5076, 0.8258], ["B", 0.9327, 0.7858, 0.5579], ["O", 0.5633, 0.2365, 0.6251], ["O", 0.341, 0.1731, 0.9407], ["O", 0.2965, 0.4775, 0.7313], ["O", 0.6911, 0.3763, 0.7473], ["O", 0.9088, 0.4075, 0.4367], ["B", 0.5272, 0.0819, 0.5607], ["O", 0.5467, 0.4409, 0.6301], ["O", 0.5226, 0.0538, 0.4689], ["O", 0.8765, 0.8162, 0.9729], ["O", 0.7007, 0.9214, 0.6978], ["B", 0.8915, 0.3428, 0.9489], ["O", 0.3424, 0.326, 0.9871], ["B", 0.2827, 0.2319, 0.9704], ["O", 0.6428, 0.4066, 0.5686], ["B", 0.4278, 0.6673, 0.6893], ["O", 0.8258, 0.1036, 0.5236], ["O", 0.7906, 0.3972, 0.6177], ["B", 0.3522, 0.8443, 0.8073], ["B", 0.6191, 0.6823, 0.9331], ["O", 0.4854, 0.5421, 0.5728], ["O", 0.3886, 0.2188, 0.8735], ["O", 0.8435, 0.3762, 0.9823], ["O", 0.9309, 0.0455, 0.4697], ["O", 0.0461, 0.6297, 0.9109], ["O", 0.1693, 0.1431, 0.6404], ["O", 0.4852, 0.752, 0.6659], ["O", 0.1546, 0.0914, 0.4401], ["O", 0.685, 0.4577, 0.8125], ["O", 0.7192, 0.9872, 0.4634], ["O", 0.1385, 0.5768, 0.584], ["O", 0.9519, 0.0458, 0.9439], ["B", 0.6683, 0.1678, 0.8275], ["B", 0.925, 0.1421, 0.5021], ["O", 0.1852, 0.7123, 0.5003], ["O", 0.8707, 0.1347, 0.7434], ["B", 0.7471, 0.1583, 0.5467], ["O", 0.6967, 0.6967, 0.4674], ["O", 0.7937, 0.5476, 0.5026], ["O", 0.7318, 0.1572, 0.7949], ["O", 0.375, 0.3865, 0.8339], ["O", 0.3198, 0.3941, 0.9024], ["B", 0.7804, 0.6178, 0.7251], ["O", 0.929, 0.8497, 0.5915], ["O", 0.942, 0.1861, 0.8895], ["B", 0.4359, 0.13, 0.4977], ["O", 0.576, 0.6433, 0.8986], ["O", 0.2595, 0.9413, 0.9426], ["B", 0.4472, 0.3551, 0.4872], ["B", 0.0278, 0.4027, 0.7615], ["O", 0.1482, 0.4815, 0.8754], ["B", 0.3593, 0.3353, 0.8686], ["O", 0.4705, 0.2494, 0.502], ["B", 0.3432, 0.8577, 0.9448], ["O", 0.9652, 0.46, 0.5864], ["B", 0.7584, 0.1322, 0.7558], ["O", 0.6359, 0.1138, 0.5468], ["O", 0.8729, 0.3745, 0.9107], ["B", 0.4088, 0.1682, 0.9087], ["B", 0.8058, 0.7325, 0.9532], ["O", 0.7052, 0.7693, 0.9341], ["O", 0.6119, 0.8076, 0.7494], ["O", 0.7269, 0.5807, 0.7595], ["O", 0.574, 0.1937, 0.9693], ["B", 0.2184, 0.0701, 0.4742], ["O", 0.3497, 0.8871, 0.4438], ["O", 0.7842, 0.2518, 0.5689], ["O", 0.6224, 0.067, 0.846], ["B", 0.6522, 0.0317, 0.6983], ["B", 0.1117, 0.6088, 0.9433], ["O", 0.2862, 0.7078, 0.6072], ["O", 0.3154, 0.5485, 0.7957], ["O", 0.5165, 0.0522, 0.6002], ["B", 0.2453, 0.4837, 0.7678], ["B", 0.5591, 0.4624, 0.5906], ["O", 0.0699, 0.0895, 0.7409], ["O", 0.2051, 0.5227, 0.9411], ["O", 0.0168, 0.4369, 0.7211], ["O", 0.9041, 0.2518, 0.479], ["O", 0.486, 0.9283, 0.8691], ["B", 0.0838, 0.4695, 0.5901], ["B", 0.5453, 0.0278, 0.8721], ["B", 0.3215, 0.9458, 0.7474], ["O", 0.685, 0.0322, 0.9416], ["O", 0.1756, 0.1038, 0.5713], ["B", 0.2261, 0.4662, 0.9047], ["O", 0.9901, 0.6222, 0.5031], ["O", 0.5787, 0.641, 0.9697], ["O", 0.8817, 0.8871, 0.4349], ["O", 0.4349, 0.9159, 0.736], ["O", 0.2196, 0.5056, 0.5002], ["O", 0.5937, 0.4493, 0.8741], ["O", 0.3171, 0.7205, 0.6933], ["B", 0.6432, 0.084, 0.466], ["B", 0.9037, 0.4341, 0.6208], ["B", 0.7071, 0.5801, 0.4751], ["O", 0.4442, 0.5801, 0.8498], ["B", 0.1238, 0.0903, 0.5349], ["O", 0.1789, 0.0178, 0.5074], ["B", 0.2433, 0.3997, 0.6276], ["O", 0.1228, 0.5536, 0.4402], ["B", 0.9155, 0.3023, 0.8804], ["B", 0.6921, 0.821, 0.7193], ["O", 0.9399, 0.4644, 0.7874], ["B", 0.9384, 0.4744, 0.6948], ["B", 0.6435, 0.3907, 0.8423], ["O", 0.6422, 0.4946, 0.4565], ["B", 0.706, 0.4697, 0.7725], ["O", 0.979, 0.2519, 0.9539], ["B", 0.2207, 0.2212, 0.6654], ["B", 0.2576, 0.6166, 0.5089], ["O", 0.9613, 0.4472, 0.6555], ["O", 0.9644, 0.5486, 0.8517], ["O", 0.436, 0.0722, 0.5347], ["O", 0.3209, 0.823, 0.8461], ["B", 0.1243, 0.0957, 0.6074], ["O", 0.0278, 0.8056, 0.5328], ["O", 0.0281, 0.153, 0.5252], ["O", 0.8326, 0.6185, 0.9572], ["O", 0.471, 0.567, 0.7039], ["B", 0.9648, 0.3469, 0.467], ["B", 0.5963, 0.3667, 0.7226], ["O", 0.2794, 0.9073, 0.7835], ["B", 0.3711, 0.7983, 0.6661], ["O", 0.1323, 0.8475, 0.606], ["B", 0.3953, 0.8484, 0.8757], ["B", 0.5989, 0.1084, 0.9437], ["O", 0.0242, 0.0256, 0.6112], ["O", 0.4852, 0.3898, 0.7375], ["O", 0.6482, 0.2712, 0.8472]]}, "structure_after_r2scan": {"lattice_angstrom": [[11.355, 0.0, 0.0], [0.0, 11.355, 0.0], [0.0, 0.0, 33.924]], "sites_fractional": [["Ga", 0.0147, 0.0129, 0.4203], ["In", 0.2749, 0.2502, 0.421], ["Ga", 0.0033, 0.5063, 0.4052], ["In", 0.2499, 0.7444, 0.4157], ["Ga", 0.4609, 0.9594, 0.4224], ["In", 0.7646, 0.2733, 0.4243], ["Ga", 0.5138, 0.477, 0.4185], ["In", 0.76, 0.7735, 0.4178], ["P", 0.1261, 0.3646, 0.3764], ["P", 0.3928, 0.1203, 0.3773], ["P", 0.1097, 0.8702, 0.3769], ["P", 0.3969, 0.6166, 0.3803], ["P", 0.6206, 0.3624, 0.3741], ["P", 0.8913, 0.1354, 0.3795], ["P", 0.6071, 0.876, 0.3775], ["P", 0.8817, 0.6371, 0.3733], ["Ga", 0.0021, 0.2483, 0.3345], ["In", 0.2495, 0.0003, 0.3366], ["Ga", 0.0003, 0.7536, 0.3328], ["In", 0.2556, 0.5008, 0.3358], ["Ga", 0.4997, 0.2451, 0.3341], ["In", 0.7512, 0.0053, 0.3378], ["Ga", 0.5022, 0.7488, 0.3354], ["In", 0.748, 0.4997, 0.3347], ["P", 0.1144, 0.125, 0.2929], ["P", 0.3856, 0.375, 0.2929], ["P", 0.1144, 0.625, 0.2929], ["P", 0.3856, 0.875, 0.2929], ["P", 0.6144, 0.125, 0.2929], ["P", 0.8856, 0.375, 0.2929], ["P", 0.6144, 0.625, 0.2929], ["P", 0.8856, 0.875, 0.2929], ["Ga", 0.0, 0.0, 0.251], ["In", 0.25, 0.25, 0.251], ["Ga", 0.0, 0.5, 0.251], ["In", 0.25, 0.75, 0.251], ["Ga", 0.5, 0.0, 0.251], ["In", 0.75, 0.25, 0.251], ["Ga", 0.5, 0.5, 0.251], ["In", 0.75, 0.75, 0.251], ["P", 0.1144, 0.375, 0.2092], ["P", 0.3856, 0.125, 0.2092], ["P", 0.1144, 0.875, 0.2092], ["P", 0.3856, 0.625, 0.2092], ["P", 0.6144, 0.375, 0.2092], ["P", 0.8856, 0.125, 0.2092], ["P", 0.6144, 0.875, 0.2092], ["P", 0.8856, 0.625, 0.2092], ["Ga", 0.0, 0.25, 0.1674], ["In", 0.25, 0.0, 0.1674], ["Ga", 0.0, 0.75, 0.1674], ["In", 0.25, 0.5, 0.1674], ["Ga", 0.5, 0.25, 0.1674], ["In", 0.75, 0.0, 0.1674], ["Ga", 0.5, 0.75, 0.1674], ["In", 0.75, 0.5, 0.1674], ["P", 0.1144, 0.125, 0.1255], ["P", 0.3856, 0.375, 0.1255], ["P", 0.1144, 0.625, 0.1255], ["P", 0.3856, 0.875, 0.1255], ["P", 0.6144, 0.125, 0.1255], ["P", 0.8856, 0.375, 0.1255], ["P", 0.6144, 0.625, 0.1255], ["P", 0.8856, 0.875, 0.1255], ["Ga", 0.9968, 0.0008, 0.0842], ["In", 0.2503, 0.2493, 0.0836], ["Ga", 0.9958, 0.5022, 0.0859], ["In", 0.2461, 0.7531, 0.0829], ["Ga", 0.509, 0.9931, 0.0828], ["In", 0.7509, 0.25, 0.0804], ["Ga", 0.4987, 0.5007, 0.0854], ["In", 0.7435, 0.7585, 0.0837], ["P", 0.1111, 0.3836, 0.043], ["P", 0.3839, 0.1127, 0.0438], ["P", 0.1046, 0.8772, 0.0409], ["P", 0.386, 0.6227, 0.0432], ["P", 0.6102, 0.3878, 0.0405], ["P", 0.8893, 0.1172, 0.0376], ["P", 0.6314, 0.8886, 0.0363], ["P", 0.8754, 0.6195, 0.0469], ["Ga", 0.0291, 0.2351, 0.0041], ["In", 0.2441, 0.9953, 0.9993], ["Ga", 0.9839, 0.7415, 0.0057], ["In", 0.2542, 0.4974, 0.0017], ["Ga", 0.4835, 0.259, 0.0082], ["In", 0.8005, 0.9913, 0.9804], ["Ga", 0.5047, 0.752, 0.0055], ["In", 0.7412, 0.5171, 0.9968], ["B", 0.3877, 0.5519, 0.7212], ["O", 0.4094, 0.8165, 0.9158], ["O", 0.2085, 0.2002, 0.6992], ["O", 0.7586, 0.7504, 0.7142], ["B", 0.0353, 0.5524, 0.8766], ["O", 0.6716, 0.1353, 0.7272], ["O", 0.0501, 0.4034, 0.4828], ["O", 0.6462, 0.1837, 0.4562], ["O", 0.1805, 0.1824, 0.9817], ["O", 0.0366, 0.3071, 0.7584], ["O", 0.1207, 0.4903, 0.776], ["O", 0.2514, 0.0252, 0.7299], ["B", 0.5443, 0.1332, 0.6334], ["O", 0.2223, 0.9208, 0.644], ["O", 0.1063, 0.3969, 0.5974], ["O", 0.235, 0.3336, 0.6486], ["O", 0.4265, 0.5133, 0.502], ["B", 0.6975, 0.3739, 0.5832], ["B", 0.9519, 0.9303, 0.6051], ["O", 0.2924, 0.1715, 0.4817], ["O", 0.7989, 0.7162, 0.5472], ["B", 0.9879, 0.2058, 0.7476], ["B", 0.0206, 0.7412, 0.516], ["B", 0.8367, 0.6364, 0.5196], ["O", 0.5705, 0.3534, 0.6878], ["O", 0.0965, 0.6563, 0.9773], ["O", 0.3977, 0.3866, 0.4475], ["B", 0.1775, 0.6239, 0.6104], ["B", 0.1568, 0.8405, 0.6229], ["O", 0.8076, 0.5559, 0.7013], ["B", 0.5381, 0.3547, 0.6496], ["O", 0.3822, 0.841, 0.9849], ["B", 0.5018, 0.862, 0.7647], ["B", 0.17, 0.1121, 0.7239], ["B", 0.1081, 0.5094, 0.4768], ["O", 0.5124, 0.1149, 0.9056], ["B", 0.9281, 0.4539, 0.8235], ["O", 0.3229, 0.6696, 0.5315], ["O", 0.9137, 0.3431, 0.8409], ["B", 0.5287, 0.5664, 0.8736], ["O", 0.2305, 0.5335, 0.6302], ["O", 0.4566, 0.813, 0.7985], ["B", 0.8381, 0.9822, 0.4614], ["O", 0.582, 0.0786, 0.6663], ["B", 0.9456, 0.149, 0.9245], ["B", 0.3979, 0.5738, 0.5359], ["B", 0.3647, 0.5274, 0.8253], ["B", 0.8691, 0.8104, 0.557], ["O", 0.5426, 0.2536, 0.6278], ["O", 0.3347, 0.1839, 0.9353], ["O", 0.2714, 0.5476, 0.7301], ["O", 0.6516, 0.4011, 0.7493], ["O", 0.8952, 0.4182, 0.4353], ["B", 0.5031, 0.1134, 0.5636], ["O", 0.4996, 0.4543, 0.6304], ["O", 0.519, 0.0245, 0.4665], ["O", 0.8712, 0.8172, 0.9726], ["O", 0.6969, 0.9429, 0.7012], ["B", 0.8945, 0.3452, 0.9466], ["O", 0.3388, 0.3292, 0.9845], ["B", 0.2794, 0.2358, 0.9669], ["O", 0.5969, 0.4236, 0.5686], ["B", 0.3831, 0.7418, 0.6883], ["O", 0.7957, 0.1251, 0.5229], ["O", 0.7465, 0.4191, 0.6172], ["B", 0.3505, 0.8517, 0.8123], ["B", 0.6102, 0.6903, 0.9327], ["O", 0.432, 0.5488, 0.573], ["O", 0.3875, 0.2335, 0.8686], ["O", 0.855, 0.3821, 0.9809], ["O", 0.9201, 0.0634, 0.4727], ["O", 0.0331, 0.6276, 0.9091], ["O", 0.0882, 0.1784, 0.6437], ["O", 0.4185, 0.8247, 0.6602], ["O", 0.147, 0.0955, 0.4423], ["O", 0.6756, 0.474, 0.8146], ["O", 0.7199, 0.9822, 0.4632], ["O", 0.0848, 0.6024, 0.5849], ["O", 0.9348, 0.0459, 0.941], ["B", 0.6709, 0.1816, 0.8268], ["B", 0.9013, 0.1593, 0.504], ["O", 0.1398, 0.746, 0.5092], ["O", 0.8695, 0.1839, 0.7417], ["B", 0.7174, 0.185, 0.5447], ["O", 0.6779, 0.6889, 0.4614], ["O", 0.7667, 0.5506, 0.504], ["O", 0.7283, 0.1749, 0.7929], ["O", 0.3629, 0.4048, 0.83], ["O", 0.313, 0.4036, 0.8988], ["B", 0.7593, 0.6353, 0.7264], ["O", 0.852, 0.8807, 0.5887], ["O", 0.9252, 0.1868, 0.8867], ["B", 0.3748, 0.1952, 0.5124], ["O", 0.577, 0.6504, 0.897], ["O", 0.2652, 0.9486, 0.9417], ["B", 0.414, 0.4014, 0.4883], ["B", 0.0161, 0.4337, 0.7578], ["O", 0.132, 0.4763, 0.8742], ["B", 0.3535, 0.3489, 0.8645], ["O", 0.4153, 0.3082, 0.5134], ["B", 0.3509, 0.8681, 0.9465], ["O", 0.918, 0.4776, 0.5841], ["B", 0.7585, 0.1649, 0.7536], ["O", 0.6044, 0.1438, 0.5455], ["O", 0.8703, 0.3781, 0.9089], ["B", 0.4055, 0.1824, 0.904], ["B", 0.7967, 0.7363, 0.9532], ["O", 0.6958, 0.7785, 0.9359], ["O", 0.6116, 0.8324, 0.7542], ["O", 0.7089, 0.6006, 0.7614], ["O", 0.568, 0.2086, 0.966], ["B", 0.1943, 0.0938, 0.4795], ["O", 0.3333, 0.8823, 0.4387], ["O", 0.7518, 0.2832, 0.5649], ["O", 0.6321, 0.0784, 0.8453], ["B", 0.6499, 0.054, 0.6985], ["B", 0.101, 0.6093, 0.9413], ["O", 0.2141, 0.7353, 0.617], ["O", 0.2993, 0.5786, 0.7977], ["O", 0.5014, 0.0718, 0.6015], ["B", 0.225, 0.5334, 0.7672], ["B", 0.5108, 0.4743, 0.5909], ["O", 0.062, 0.1098, 0.7405], ["O", 0.1947, 0.5236, 0.9389], ["O", 0.9956, 0.4709, 0.7177], ["O", 0.8839, 0.2688, 0.4796], ["O", 0.4941, 0.9408, 0.8673], ["B", 0.0367, 0.4907, 0.5875], ["B", 0.5521, 0.0412, 0.8709], ["B", 0.3164, 0.9585, 0.7538], ["O", 0.6731, 0.0388, 0.9404], ["O", 0.1277, 0.1028, 0.579], ["B", 0.2145, 0.4676, 0.9025], ["O", 0.9533, 0.644, 0.5062], ["O", 0.5652, 0.6463, 0.9678], ["O", 0.8916, 0.8948, 0.4387], ["O", 0.4326, 0.9376, 0.7431], ["O", 0.1827, 0.5401, 0.5064], ["O", 0.5749, 0.4541, 0.8742], ["O", 0.2723, 0.7869, 0.6987], ["B", 0.6294, 0.0691, 0.4634], ["B", 0.8611, 0.4531, 0.6195], ["B", 0.6895, 0.5754, 0.4732], ["O", 0.4341, 0.5942, 0.8504], ["B", 0.0904, 0.1048, 0.5407], ["O", 0.1554, 0.0427, 0.5126], ["B", 0.192, 0.4195, 0.6251], ["O", 0.107, 0.5722, 0.4422], ["B", 0.9042, 0.3038, 0.8779], ["B", 0.6879, 0.8438, 0.7231], ["O", 0.9171, 0.4668, 0.7847], ["B", 0.9086, 0.4959, 0.6928], ["B", 0.634, 0.4021, 0.8433], ["O", 0.631, 0.4836, 0.4556], ["B", 0.6835, 0.4901, 0.7745], ["O", 0.9772, 0.2501, 0.9503], ["B", 0.1766, 0.2364, 0.663], ["B", 0.2153, 0.6534, 0.5156], ["O", 0.9239, 0.465, 0.6532], ["O", 0.9519, 0.5482, 0.8493], ["O", 0.4006, 0.1179, 0.541], ["O", 0.3252, 0.8323, 0.8517], ["B", 0.0592, 0.1123, 0.6122], ["O", 0.967, 0.835, 0.5335], ["O", 0.999, 0.1721, 0.5295], ["O", 0.8205, 0.6212, 0.9552], ["O", 0.4381, 0.6435, 0.7003], ["B", 0.9453, 0.3648, 0.4681], ["B", 0.5614, 0.4096, 0.7227], ["O", 0.2755, 0.9159, 0.7895], ["B", 0.3016, 0.8588, 0.6662], ["O", 0.0447, 0.8546, 0.6108], ["B", 0.4079, 0.8615, 0.8784], ["B", 0.5919, 0.1206, 0.9416], ["O", 0.957, 0.0461, 0.6141], ["O", 0.4607, 0.4655, 0.7343], ["O", 0.647, 0.2831, 0.847]]}, "definitions": "The barrier for holes is the channel's valence edge less the insulator's, and that for electrons is the insulator's conduction edge less the channel's. By our own rule, the glass's valence edge passes over one filled level for every 20 anions, which in oxides usually puts it 0.2 to 0.7 eV under the highest, and with nitrogen can put it further. Its conduction edge passes over up to as many empty levels that are spread over fewer than ten atoms.", "run_times": ["r²SCAN and HSE06 on the channel's crystal in our DFT code (8 atoms): 85 s on 16 vCPUs (Intel Xeon).", "melt, quench and vibrations of the glass with PET-MAD, 6 runs (130 atoms): 1,594 to 1,760 s each on 4 vCPUs (Intel Xeon).", "r²SCAN relaxation of the glass in our DFT code, 6 runs (130 atoms): 505 to 1,236 s each on 16 vCPUs (AMD EPYC, Intel Xeon).", "levels of the glass in our DFT code, once with HSE06 and twice with dielectric-dependent PBE0, 6 runs (130 atoms): 222 to 370 s each on 16 vCPUs (AMD EPYC, Intel Xeon).", "melt and quench of the insulator on the channel with PET-MAD, 10 runs (265 atoms): 843 to 1,855 s each on 16 vCPUs (AMD EPYC, Intel Xeon).", "r²SCAN relaxation of the stack in our DFT code, 10 runs (265 atoms): 224 to 879 s each on 16 vCPUs (AMD EPYC, Intel Xeon)."]}